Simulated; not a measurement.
{"formula": "LuVO4", "space_group": "I4_1/amd", "property": "the optical frequencies, with the atoms that move in each", "method": {"name": "lattice dynamics at Γ, starting from the crystal as relaxed in HSEsol", "program": "our DFT code", "run_in": "HSEsol", "as_run": ["Our DFT code calculated the vibrations at Γ by perturbation theory in HSEsol, for the relaxed crystal. The force constants come from a coarser k-mesh than usual, and are corrected by the change that r²SCAN shows between the two."], "in_general": "The harmonic frequencies at the zone centre of the primitive cell are calculated in the ground state's own method and magnetic order, for a metal or an insulator. They leave out the longitudinal shift, anharmonicity and the rest of the zone, so they can't show that a crystal is stable. Against 15 or more crystals' measurements, r²SCAN's and HSE06's highest frequency was typically 2 or 3% off, more if soft. Our DFT code gives the force constants, or VASP the forces on displaced atoms, from which our own scripts take them. The scripts impose the crystal's symmetry and the acoustic sum rule, and find the modes."}, "notes": ["Our DFT code calculated the vibrations at Γ by perturbation theory in HSEsol, for the relaxed crystal. The force constants come from a coarser k-mesh than usual, and are corrected by the change that r²SCAN shows between the two."], "values": {"lowest_optical_vibration_at_Γ_in_cm⁻¹": 101, "highest_vibration_at_Γ_without_the_longitudinal_shift_in_cm⁻¹": 962}, "structure": {"origin_choice": 2, "cell": {"a": 6.974, "c": 6.157}, "sites": [["Lu", "4a", 0, 0.75, 0.125], ["V", "4b", 0, 0.25, 0.375], ["O", "16h", 0, 0.0641, 0.2]], "relaxed_in": "HSEsol", "starting_structure": "a measured one from the Crystallography Open Database"}, "notes_on_the_results": {"notes": ["Optical vibrations at Γ in cm⁻¹, each with the element that has the largest share of its kinetic energy: 101 (100% O), 110 (×2, 85% Lu), 119 (97% Lu), 163 (×2, 84% O), 184 (×2, 36% O), 191 (100% O), 198 (50% O), 250 (×2, 93% O), 254 (×2, 53% O), 272 (51% O), 274 (100% O), 322 (×2, 81% O), 366 (100% O), 392 (100% O), 406 (×2, 87% O), 461 (65% O), 468 (100% O), 505 (79% O), 823 (×2, 68% O), 851 (62% O), 863 (69% O), 884 (×2, 71% O), 943 (100% O), 962 (100% O). In a polar crystal these are the transverse frequencies.", "Each element's frequency in cm⁻¹, if one of its atoms moved in every primitive cell, all in step, with the other atoms held, as a root mean square over sites and directions: Lu 136, V 534 and O 522. The root mean square of all the frequencies at Γ, with the three acoustic ones as zero, is 482 cm⁻¹."]}, "run_times": {"this_calculation": ["Our DFT code, HSEsol DFPT Γ-point phonons with their ground state (12 atoms, 32 k-points): 7.5 min on 16 vCPUs (Intel Xeon).", "Our DFT code, r²SCAN DFPT Γ-point phonons with their ground state (12 atoms, 32 k-points): 27 s on 4 vCPUs (AMD EPYC).", "Our DFT code, r²SCAN DFPT Γ-point phonons with their ground state (12 atoms, 4×4×4 k-mesh): 28 s on 16 vCPUs (Intel Xeon).", "Together these used 2.2 vCPU-hours."]}}